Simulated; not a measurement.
{"material": "amorphous SiO₂/largely crystalline HfO₂ with an oxide layer of 75% Tm and 25% C", "family": "dipole layers between amorphous silica and largely crystalline hafnia", "design": {"dopant": "Tm", "codopant": "C", "share": 25}, "added_cations_1e14_per_cm2": {"C": 1.81, "Tm": 5.44}, "method": "Learned potentials made this structure. NEP89 quenched the two films, and PET-MAD relaxed them, and then, with every mass set to 25 u, melted the middle of the stack at 5000 K, held it at 3200 K for 4.5 ps, cooled it to 1400 K in 9 ps and then to 100 K, and relaxed it. r²SCAN in our DFT code at 500 eV (PAW, Γ point, dipole correction) then relaxed it for up to 12 steps, towards 0.12 eV/Å. Atoms tagged 0 stayed where the potentials put them, and those tagged 2 moved as one body. The undoped stacks' and crystalline oxides' values were calculated beforehand in our DFT code, with the same PAW files. A threshold shift is the vacuum step of a blank, which is the same stack with a layer of HfO₂, less this stack's. The learned potential is poor for open 4f shells, so it melted Lu in place of Tm, and only the DFT relaxation tells the two apart. There Tm is trivalent, with its 4f electrons held in the core, so their levels are left out of the gap. In trials with C alone, no chain of bonds joined the silica to the hafnia in 12 of 16 cells. The shift of such a cell is that of two separate faces with the oxide between them, and not of a bonded gate stack. About half of the carbon was free CO₂.", "check_against_measurements": "This method missed its check: for six elements, differences between mean shifts were 0.32 V off, where 0.25 was allowed and predicting no change gives 0.44. That supports a large change's direction, and not its size. The other quantities are unchecked. No measured shift was compared for C. No measured shift was compared for Tm.", "limits": "There is no silicon channel, gate metal or fixed charge, and the layer was put at the interface by hand. The potentials have no explicit long-range electrostatics. PET-MAD's energies favour large dipoles more than r²SCAN's do, so it probably exaggerates differences between layers. The slab's free faces can set its gap. The melt's height is fixed by an assumed volume for each oxide, which the added thickness mostly repeats.", "note": "This is one small glass. Its step scatters from glass to glass by 0.6 to 1.2 V, depending on the layer, so only the mean of many is a prediction. A state's shares are as our DFT code divides it among the atoms, and another division would give other shares.", "caution": "Some of these results are doubtful; see the notes after them.", "zero_of_the_shifts": "The blank only adds HfO₂ to HfO₂, which should shift nothing, yet its vacuum step lies 0.26 ± 0.05 V from that of the stack with no layer, for an unknown cause. So the zero of these shifts is unsure by about that much, and those from the blank were mostly more negative than the measured ones.", "threshold_shift_of_all_cells_V": {"mean": -0.318, "standard_error": 0.092, "cells": 124, "mean_from_the_stack_with_no_layer": -0.047}, "r2SCAN": {"vacuum_step_hafnia_less_silica_eV": -1.65, "slab_gap_eV": 3.173, "highest_filled_state_shares": {"O": 0.95, "Si": 0.03, "Hf": 0.01, "Tm": 0.01, "C": 0.0}, "lowest_empty_state_shares": {"O": 0.49, "Si": 0.0, "Hf": 0.5, "Tm": 0.0, "C": 0.0}, "threshold_shift_V": -0.141, "largest_force_left_eV_per_angstrom": 0.112, "dopants": {"C": {"effective_coordination_number": 2.99, "oxygen_bond_angstrom": 1.282, "share_of_its_oxygens_on_Si": 0.0, "share_of_its_oxygens_on_Hf": 0.5}, "Tm": {"effective_coordination_number": 5.28, "oxygen_bond_angstrom": 2.22, "share_of_its_oxygens_on_Si": 0.17, "share_of_its_oxygens_on_Hf": 0.65}}, "Si_O_Si_bridges": 46, "oxygens_on_one_Si": 4, "O_O_bonds": 0}, "structure_from_the_learned_potentials": {"cell_angstrom": [10.5, 10.5, 29.0], "elements": "O O Si O Si O Si O O O O Si O Si O O Si O O O O O O Si O O O O Si O O O Si Si Si O O Si O O Si O Si O O Si Si O O Si O Si Si O Si Si O O O O O O O O O O O Si O O Si Si Hf O O Hf O Hf Hf O O O O O O Hf O Hf O O O O O Hf Hf O Hf Hf O O Hf Hf O O Hf Hf Hf O O Hf O Hf O O O O O O Hf Hf O O O Hf O Hf O O O O O O O O O O O O Hf O O O Hf Hf O Tm O Tm Tm O O Tm O C O Tm O Tm O O C O O O O", "tags": "111000110001001010101111110011110111101001001100010100001011100110110101222222112212222211212222122111211211212111222212121211211121111121121121111111111111111111111", "positions_angstrom": [[7.477, 2.853, 10.251], [3.382, 5.327, 9.846], [0.487, 6.16, 10.701], [10.055, 2.446, 8.815], [4.059, 4.326, 5.865], [10.076, 6.903, 7.657], [3.241, 6.249, 11.154], [9.491, 9.776, 14.169], [9.13, 8.247, 5.779], [6.52, 6.773, 7.62], [8.006, 0.011, 5.711], [4.338, 8.832, 10.368], [5.602, 4.932, 5.8], [1.937, 6.441, 5.558], [1.048, 7.223, 9.605], [5.473, 0.71, 6.448], [6.064, 5.464, 11.773], [7.048, 4.171, 7.852], [7.17, 6.612, 12.084], [9.766, 10.467, 7.564], [8.737, 0.537, 10.025], [5.612, 8.048, 9.796], [3.884, 9.782, 9.145], [3.104, 0.7, 9.279], [4.939, 3.3, 9.127], [9.711, 6.752, 11.466], [3.003, 5.303, 5.02], [2.064, 6.485, 7.183], [9.172, 10.158, 12.671], [6.038, 4.095, 12.621], [2.136, 3.195, 9.19], [4.554, 6.065, 12.063], [3.913, 1.186, 6.292], [8.274, 7.516, 11.282], [6.485, 3.799, 9.344], [4.772, 1.471, 13.109], [1.732, 5.976, 11.808], [9.46, 9.825, 6.074], [6.336, 5.164, 10.199], [7.665, 1.368, 7.905], [1.809, 9.397, 5.815], [8.06, 7.68, 9.662], [6.841, 5.403, 6.797], [6.835, 9.361, 7.824], [8.287, 8.955, 11.989], [0.624, 3.158, 9.836], [6.793, 7.977, 8.679], [0.389, 10.054, 5.29], [3.007, 0.001, 5.582], [4.812, 0.792, 11.639], [3.948, 2.685, 5.573], [3.501, 4.045, 8.882], [1.074, 7.456, 8.018], [0.328, 6.162, 5.252], [9.141, 1.09, 8.58], [9.542, 6.713, 6.13], [2.217, 0.759, 12.799], [3.537, 4.511, 7.346], [4.486, 9.691, 11.754], [6.255, 0.745, 10.945], [0.164, 4.704, 10.069], [3.166, 1.264, 7.737], [1.465, 8.93, 7.378], [0.669, 2.391, 11.275], [3.197, 7.791, 10.745], [2.218, 7.992, 5.053], [0.04, 10.283, 11.828], [7.712, 1.384, 10.964], [8.254, 5.712, 6.017], [1.664, 0.436, 9.979], [6.946, 0.243, 6.954], [1.216, 0.837, 11.545], [9.839, 8.867, 23.543], [2.835, 2.37, 21.974], [8.084, 4.774, 23.97], [8.088, 0.96, 22.455], [9.833, 2.372, 21.971], [4.586, 0.96, 22.458], [4.654, 3.39, 13.911], [4.702, 3.282, 18.978], [2.835, 7.618, 21.958], [1.087, 10.012, 23.975], [8.228, 8.952, 19.841], [8.09, 10.016, 23.976], [9.837, 5.091, 22.155], [6.338, 8.869, 23.547], [6.336, 10.345, 22.166], [1.088, 6.206, 22.438], [4.634, 8.574, 19.941], [1.151, 6.688, 15.935], [4.584, 10.016, 23.981], [2.994, 4.286, 13.775], [9.842, 7.618, 21.955], [2.837, 3.623, 23.556], [6.336, 3.627, 23.551], [8.085, 2.33, 23.927], [2.783, 7.793, 19.849], [9.835, 3.624, 23.554], [9.838, 10.345, 22.159], [7.737, 3.637, 19.508], [8.195, 10.329, 18.271], [6.504, 7.788, 19.759], [4.588, 2.328, 23.931], [1.134, 9.067, 20.206], [9.997, 7.883, 19.821], [1.087, 0.959, 22.453], [9.688, 2.493, 19.802], [8.111, 1.178, 20.309], [1.087, 7.57, 23.914], [8.271, 5.301, 18.529], [1.087, 4.768, 23.971], [1.02, 5.499, 17.899], [2.682, 1.272, 17.954], [4.581, 9.449, 16.067], [6.337, 5.092, 22.15], [8.09, 7.576, 23.909], [6.332, 2.371, 21.971], [2.839, 5.088, 22.157], [3.472, 4.075, 20.28], [8.088, 6.209, 22.436], [8.164, 6.41, 20.296], [4.588, 4.772, 23.972], [10.097, 4.206, 18.816], [2.836, 8.867, 23.546], [2.168, 4.044, 18.933], [3.139, 3.056, 17.234], [1.082, 2.325, 23.928], [4.296, 5.897, 20.347], [10.226, 9.247, 18.095], [5.594, 4.778, 15.191], [6.339, 7.621, 21.957], [9.82, 1.24, 18.248], [1.075, 6.428, 20.284], [2.587, 6.704, 18.178], [6.712, 6.606, 18.109], [4.767, 6.73, 15.871], [4.59, 7.575, 23.909], [1.696, 9.56, 15.564], [6.31, 2.188, 19.767], [2.837, 10.343, 22.162], [8.43, 6.961, 15.489], [4.764, 0.977, 20.33], [4.587, 6.207, 22.436], [1.145, 0.095, 18.744], [8.418, 4.954, 16.466], [10.098, 8.704, 15.79], [9.836, 6.662, 18.176], [4.596, 10.349, 18.433], [6.501, 8.147, 16.387], [4.176, 4.853, 16.878], [8.165, 9.49, 16.501], [3.207, 0.296, 14.62], [1.517, 4.047, 16.45], [4.848, 5.443, 15.988], [2.724, 9.249, 18.31], [2.905, 8.07, 16.477], [8.335, 1.096, 12.446], [1.218, 5.068, 14.572], [6.553, 1.134, 18.131], [3.836, 2.211, 15.537], [8.796, 5.717, 15.495], [9.556, 5.241, 14.588], [3.855, 1.481, 10.522], [0.892, 1.348, 20.304], [6.356, 9.139, 18.243]]}, "structure_after_r2SCAN": {"cell_angstrom": [10.5, 10.5, 29.0], "elements": "O O Si O Si O Si O O O O Si O Si O O Si O O O O O O Si O O O O Si O O O Si Si Si O O Si O O Si O Si O O Si Si O O Si O Si Si O Si Si O O O O O O O O O O O Si O O Si Si Hf O O Hf O Hf Hf O O O O O O Hf O Hf O O O O O Hf Hf O Hf Hf O O Hf Hf O O Hf Hf Hf O O Hf O Hf O O O O O O Hf Hf O O O Hf O Hf O O O O O O O O O O O O Hf O O O Hf Hf O Tm O Tm Tm O O Tm O C O Tm O Tm O O C O O O O", "tags": "111000110001001010101111110011110111101001001100010100001011100110110101222222112212222211212222122111211211212111222212121211211121111121121121111111111111111111111", "positions_angstrom": [[7.488, 2.898, 10.222], [3.366, 5.349, 9.845], [0.484, 6.19, 10.691], [10.055, 2.446, 8.815], [4.059, 4.326, 5.865], [10.076, 6.903, 7.657], [3.259, 6.228, 11.175], [9.592, 9.964, 14.073], [9.13, 8.247, 5.779], [6.52, 6.773, 7.62], [8.006, 0.011, 5.711], [4.324, 8.802, 10.356], [5.602, 4.932, 5.8], [1.937, 6.441, 5.558], [1.077, 7.235, 9.605], [5.473, 0.71, 6.448], [6.122, 5.492, 11.724], [7.048, 4.171, 7.852], [7.186, 6.664, 12.073], [9.766, 10.467, 7.564], [8.722, 0.544, 10.011], [5.588, 8.018, 9.772], [3.813, 9.71, 9.125], [3.085, 0.654, 9.239], [4.934, 3.335, 9.165], [9.734, 6.825, 11.458], [3.003, 5.303, 5.02], [2.064, 6.485, 7.183], [9.185, 10.243, 12.589], [6.167, 4.085, 12.492], [2.119, 3.233, 9.167], [4.597, 6.045, 12.054], [3.913, 1.186, 6.292], [8.288, 7.575, 11.282], [6.483, 3.838, 9.338], [4.805, 1.501, 13.0], [1.722, 5.974, 11.826], [9.46, 9.825, 6.074], [6.364, 5.238, 10.141], [7.665, 1.368, 7.905], [1.809, 9.397, 5.815], [8.064, 7.728, 9.665], [6.841, 5.403, 6.797], [6.835, 9.361, 7.824], [8.27, 9.007, 12.007], [0.614, 3.189, 9.81], [6.793, 7.977, 8.679], [0.389, 10.054, 5.29], [3.007, 0.001, 5.582], [4.832, 0.79, 11.554], [3.948, 2.685, 5.573], [3.495, 4.06, 8.884], [1.074, 7.456, 8.018], [0.328, 6.162, 5.252], [9.141, 1.09, 8.58], [9.542, 6.713, 6.13], [2.228, 0.786, 12.669], [3.537, 4.511, 7.346], [4.531, 9.694, 11.709], [6.268, 0.758, 10.854], [0.149, 4.734, 10.073], [3.166, 1.264, 7.737], [1.465, 8.93, 7.378], [0.658, 2.417, 11.241], [3.196, 7.783, 10.832], [2.218, 7.992, 5.053], [0.024, 10.299, 11.696], [7.706, 1.432, 10.919], [8.254, 5.712, 6.017], [1.625, 0.466, 9.892], [6.946, 0.243, 6.954], [1.199, 0.858, 11.454], [9.838, 9.161, 23.168], [2.834, 2.663, 21.6], [8.083, 5.067, 23.595], [8.087, 1.253, 22.08], [9.832, 2.666, 21.597], [4.585, 1.253, 22.083], [4.735, 3.432, 13.753], [4.688, 3.54, 18.576], [2.834, 7.911, 21.583], [1.086, 10.305, 23.6], [8.219, 9.198, 19.476], [8.089, 10.31, 23.601], [9.836, 5.384, 21.781], [6.337, 9.162, 23.172], [6.335, 10.638, 21.791], [1.088, 6.499, 22.063], [4.628, 8.817, 19.575], [1.182, 6.772, 15.582], [4.583, 10.309, 23.606], [3.048, 4.242, 13.527], [9.841, 7.912, 21.581], [2.836, 3.917, 23.181], [6.335, 3.92, 23.176], [8.084, 2.624, 23.552], [2.767, 8.037, 19.488], [9.834, 3.918, 23.179], [9.837, 10.638, 21.785], [7.725, 3.886, 19.111], [8.181, 10.548, 17.896], [6.496, 8.026, 19.375], [4.587, 2.622, 23.557], [1.121, 9.324, 19.865], [9.991, 8.12, 19.45], [1.086, 1.252, 22.079], [9.683, 2.718, 19.422], [8.098, 1.439, 19.945], [1.086, 7.863, 23.539], [8.273, 5.541, 18.149], [1.086, 5.061, 23.597], [1.009, 5.666, 17.518], [2.66, 1.457, 17.582], [4.579, 9.61, 15.763], [6.336, 5.385, 21.775], [8.089, 7.869, 23.534], [6.331, 2.664, 21.596], [2.838, 5.382, 21.783], [3.506, 4.318, 19.945], [8.087, 6.502, 22.061], [8.177, 6.667, 19.911], [4.587, 5.066, 23.597], [10.092, 4.44, 18.464], [2.836, 9.16, 23.171], [2.174, 4.284, 18.635], [3.156, 3.267, 16.958], [1.082, 2.618, 23.554], [4.311, 6.148, 19.978], [10.218, 9.459, 17.768], [5.656, 4.917, 14.958], [6.338, 7.914, 21.582], [9.81, 1.455, 17.886], [1.051, 6.693, 19.941], [2.548, 6.894, 17.859], [6.707, 6.832, 17.727], [4.818, 6.926, 15.428], [4.59, 7.868, 23.534], [1.71, 9.637, 15.344], [6.319, 2.435, 19.37], [2.836, 10.636, 21.787], [8.447, 7.109, 15.118], [4.756, 1.263, 19.951], [4.586, 6.5, 22.062], [1.134, 0.31, 18.389], [8.423, 5.112, 16.118], [10.144, 8.752, 15.602], [9.851, 6.9, 17.766], [4.581, 10.554, 18.077], [6.518, 8.335, 16.004], [4.006, 5.134, 16.417], [8.183, 9.627, 16.189], [3.231, 0.439, 14.503], [1.498, 4.147, 16.139], [4.84, 5.643, 15.61], [2.717, 9.438, 17.955], [2.945, 8.146, 16.144], [8.339, 1.171, 12.393], [1.236, 5.128, 14.21], [6.552, 1.367, 17.756], [4.001, 2.348, 15.39], [8.802, 5.861, 15.135], [9.569, 5.377, 14.243], [3.855, 1.447, 10.445], [0.893, 1.606, 19.925], [6.346, 9.36, 17.869]]}, "notes_on_the_results": {"known_limit": "Where our DFT code holds a lanthanide's 4f shell in the core, it uses pslibrary's PAW files with an added f projector. That projector was set by agreement with VASP, so a repeat in VASP isn't wholly independent. "}, "run_times": ["melt and quench of 2 cells with the learned potential PET-MAD, 64 runs (165 atoms): 2,733 to 6,020 s each on 4 vCPUs (AMD EPYC).", "r²SCAN relaxation in our DFT code, 126 runs (165 atoms): 150 to 1,183 s each on 16 vCPUs (AMD EPYC, Intel Xeon).", "HSE06 single point in our DFT code, 4 runs (165 atoms): 540 to 1,807 s each on 16 vCPUs (AMD EPYC, Intel Xeon)."]}